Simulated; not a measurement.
{"formula": "Ti6Zn5Ga", "space_group": "Cmmm", "property": "Bader charges", "method": {"name": "r²SCAN, with Bader's analysis of the density", "program": "our DFT code", "known_error": "In our tests on over 100 crystals, our DFT code's and VASP's mean charges of an element differed by 0.01 e in the median, and by about 0.3 e at most, in perchlorates, where our DFT code's match a calculation with all the electrons."}, "notes": ["Sites are numbered by element in the order of the structure's list, and are given only where an element's atoms differ by 0.05 e or more.", "A Bader charge is not an oxidation state: in a salt it's usually smaller, and in an alloy it also counts how the atoms share the space.", "Our own script averages the atoms' charges, and gives any maximum of the density on a bond between two like atoms of a non-metal or metalloid to those atoms.", "Electrons between the atoms, as in an electride, count as an atom's unless the density has a maximum there."], "caution": "The crystal's structure or ground state is in some doubt; see the notes after the results.", "values": {"mean_charges_e": {"Ti": 1.06, "Zn": -1.01, "Ga": -1.3}, "charges_of_unlike_sites_e": {"Zn1": -0.99, "Zn2": -1.06, "Zn3": -0.97}, "mean_basin_volumes_Å3": {"Ti": 12.1, "Zn": 18.0, "Ga": 20.5}}, "structure": {"cell": {"a": 4.405, "b": 13.222, "c": 6.292}, "sites": [["Ti", "4k", 0, 0, 0.2495], ["Ti", "8n", 0, 0.3332, 0.248], ["Zn", "2b", 0.5, 0, 0], ["Zn", "4i", 0, 0.1663, 0], ["Zn", "4j", 0, 0.1699, 0.5], ["Ga", "2c", 0.5, 0, 0.5]], "relaxed_in": "r²SCAN", "starting_structure": "a calculated one from the Alexandria database"}, "ground_state": {"method": "r²SCAN", "program": "our DFT code", "energy_above_hull_meV_per_atom": 51, "magnetic_order": "ferromagnetic", "kind_of_order_is_decided_in_this_method": false}, "notes_on_the_results": {"notes": ["The remaining notes are on the crystal's structure and ground state.", "The magnetic order is undecided, since the lowest states are too close to rank with confidence. DFT often gives a metal weak moments that the real one lacks, so this one's may not be real."]}, "run_times": {"this_property": ["Our DFT code, r²SCAN single point with Bader charges (12 atoms, 480 k-points, spin-polarised): 96 s on 16 vCPUs (AMD EPYC)."]}}